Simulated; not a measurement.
{"formula": "K2Hg2IrO6", "space_group": "C2/m", "property": "magnetic ground state among collinear orders", "method": {"name": "r²SCAN", "program": "dft", "known_error": "On insulators without a U in our tests, it told rightly whether a magnet has a net moment or is an antiferromagnet in 124 of 135, missed measured ordered moments by 0.4 μB on average, and gave an order to 9 of 22 that really have none. Its competing phases and elements may have used any of our builds. Put on one zero, their energies agreed within 0.13 meV per atom in nine of ten, but about one magnetic run in fifty ended in another state."}, "notes": ["The moments are spins alone, and a site's is that within a sphere whose radius is about 0.4 of its atom's shortest bond. That holds only a third to three quarters of a 4d or 5d ion's spin.", "A label such as O1 counts that element's sites, in the structure's order.", "The values with spin–orbit coupling rest on a further run, with no atom moved and the spins started along c. All the others leave it out.", "With spin–orbit coupling a gap in r²SCAN is usually too narrow, so it needn't be nearer the real one than the gap without.", "The magnetic orders were compared without spin–orbit coupling, which is strong on Ir, and can change which is lowest."], "caution": "Some of these results are doubtful; see the notes after them.", "values": {"magnetic_order": "antiferromagnetic", "kind_of_order_is_decided_in_this_method": true, "net_moment_μB_per_formula_unit": 0.0, "site_moments_μB": {"Ir": [0.96, -0.96], "O1": [0.42, -0.42], "O2": [0.06, -0.06]}, "with_spin_orbit": {"sizes_of_spin_moments_μB": {"Ir": 0.91, "O": {"from": 0.06, "to": 0.4}}}, "without_it_on_the_same_k_points": {"sizes_of_spin_moments_μB": {"Ir": 0.96, "O": {"from": 0.06, "to": 0.42}}}, "list_of_orders": [{"order": "the ground state's order (spins opposed in all of the Ir–Ir pairs at 5.85 Å, all at 6.43 Å and none at 6.46 Å)", "energy_meV_per_magnetic_atom": -25}, {"order": "spins opposed in all of the Ir–Ir pairs at 5.85 Å, half at 6.43 Å and all at 6.46 Å", "energy_meV_per_magnetic_atom": -24}, {"order": "spins opposed in all of the Ir–Ir pairs at 5.85 Å, none at 6.43 Å and none at 6.46 Å", "energy_meV_per_magnetic_atom": -24}, {"order": "spins opposed in none of the Ir–Ir pairs at 5.85 Å, all at 6.43 Å and none at 6.46 Å", "energy_meV_per_magnetic_atom": -1.4}, {"order": "parallel spins", "energy_meV_per_magnetic_atom": 0}]}, "structure": {"cell": {"a": 6.453, "b": 11.115, "c": 5.862, "beta": 92.29}, "sites": [["K", "4g", 0, 0.3408, 0], ["Hg", "4h", 0, 0.1362, 0.5], ["Ir", "2a", 0, 0, 0], ["O", "4i", 0.2283, 0, 0.8148], ["O", "8j", 0.1287, 0.1286, 0.1931]], "relaxed_in": "r²SCAN", "starting_structure": "a calculated one from the Alexandria database"}, "ground_state": {"method": "r²SCAN", "program": "dft", "energy_above_hull_meV_per_atom": 36}, "notes_on_the_results": {"notes": ["By their coarse meshes of k-points, the list's energies can be several meV off.", "Spins are opposed in all of the Ir–Ir pairs at 5.86 Å and in all at 6.43 Å.", "This is the lowest state found from seven collinear starts. The list's distances and energies, per Ir, are from rougher runs with fewer k-points, on the structure relaxed from parallel spins. With the two compared states relaxed and with the full k-points, this state lies 25 meV per Ir below parallel spins. The list leaves out further states, from −0.8 up.", "Without a U, the gap in r²SCAN of a compound with moments on an open d shell can be several times too narrow."]}}